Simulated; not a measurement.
{"formula": "AgBi2CuSe4", "space_group": "Pmn2_1", "property": "refractive index and optical absorption", "method": {"name": "r²SCAN with spin–orbit coupling, by independent particles, with the shift that would give HSE06's gap without the coupling, and without excitons, local fields or phonons", "program": "dft", "known_error": "In our tests it missed 15 measured gaps of compounds of Tl, Pb or Bi by 0.4 eV on average, mostly too low, and eight refractive indices were 4% too high."}, "notes": ["Each transition is smeared by 0.1 eV, which limits how well an onset is placed.", "The remaining notes are on the crystal's structure and ground state.", "The ground state's band edges weren't searched for again with spin–orbit coupling, so its gap with that may be too wide. The ground state's two gaps alone don't show whether spin–orbit coupling has inverted the bands.", "r²SCAN+rVV10 puts Cu's and Ag's filled d levels too high, so such a compound's gap is typically 0.6 to 1.1 eV too narrow, and can close.", "With spin–orbit coupling a gap in r²SCAN+rVV10 is usually too narrow, unless the bands are inverted, so it needn't be nearer the real one than the gap without."], "caution": "Some of these results are doubtful; see the notes after them.", "values": {"refractive_index_at_long_wavelengths": 3.6, "electronic_permittivity": 13.0, "refractive_index_at_589_nm": 3.38, "refractive_index_at_589_nm_by_polarisation": {"along a": 3.11, "along b": 3.4, "along c": 3.63}, "birefringence_at_long_wavelengths": 0.431, "birefringence_at_589_nm": 0.524, "abbe_number": null, "onset_of_direct_absorption_at_1_per_μm_eV": 0.97, "onset_above_band_gap_eV": 0.21, "onset_of_direct_absorption_at_10_per_μm_eV": 1.12, "direct_absorption_at_589_nm_per_μm": 30, "efficiency_of_an_ideal_solar_cell_0.5_μm_thick_by_direct_absorption_percent": 21.7}, "structure": {"cell": {"a": 8.452, "b": 8.398, "c": 6.45}, "sites": [["Ag", "2a", 0, 0.1704, 0], ["Bi", "4b", 0.2418, 0.3193, 0.4655], ["Cu", "2a", 0, 0.8197, 0.4963], ["Se", "2a", 0, 0.0977, 0.3972], ["Se", "2a", 0, 0.8661, 0.8621], ["Se", "4b", 0.2363, 0.6867, 0.3844]], "relaxed_in": "r²SCAN+rVV10", "starting_structure": "a calculated one from the Alexandria database"}, "ground_state": {"method": "r²SCAN+rVV10", "program": "dft", "energy_above_hull_meV_per_atom": 136, "magnetic_order": "none"}, "notes_on_the_results": {"notes": ["Every transition is moved up by 0.36 eV, which without the coupling would make the least direct gap 1.25 eV, as in HSE06. The coupling narrows r²SCAN's least direct gap by 0.29 eV, to 0.61 eV, which the shift makes 0.97 eV. It narrows r²SCAN's band gap by 0.24 eV, and the same change turns the 1.00 eV in HSE06 into 0.76 eV.", "The polarisations' onsets lie close together: their spread, from where one reaches 1 per μm to where all do, is 0.02 eV.", "Up to 8 eV, the mean ε₂, smoothed by 0.1 eV, has a peak of 11 at 2.9 eV.", "Light of 589 nm lies above the direct gap, so the index there is the real part of a complex one, which we haven't tested and which can change fast with the wavelength. The mean index doesn't rise from 656 nm to 486, where it is 3.54 and 3.27, so it has no Abbe number.", "Sunlight (AM1.5G) offers 57.3 mA/cm² above the band gap of 0.76 eV, of which a film 500 nm thick on a mirror, with no reflection at its front, absorbs 50.0 by direct transitions. With only the radiative loss of a perfect absorber with that gap, a film's efficiency would be 21.7%.", "Without the coupling, by the same functional and shift, absorption would reach 1 per μm at 1.25 eV, which is 0.25 eV above its band gap of 1.00 eV; the spread between polarisations would be 0.08 eV; at 589 nm the absorption would be 27 per μm and the index 4.05; a film's efficiency would be 24.0%.", "The coupling could be strong enough here to have inverted the bands, which this crystal's symmetry wouldn't show. If it has, this isn't an ordinary insulator's spectrum."]}, "run_times": {"this_property": ["r²SCAN single point, 2 runs (16 atoms): 25 s (24 k-points) and 48 s (96 k-points) on 4 vCPUs (Intel Xeon).", "r²SCAN single point with band energies, 2 runs (16 atoms, 54 k-points): 32 s (bands at 86 k-points) and 39 s (bands at 43 k-points) on 16 vCPUs (Intel Xeon).", "HSE06 single point with band energies (16 atoms, 54 k-points, bands at 8 k-points): 62 s on 32 vCPUs (Intel Xeon).", "HSE06 single point (16 atoms, 54 k-points): 98 s on 32 vCPUs (Intel Xeon).", "r²SCAN+SOC single point with band energies (16 atoms, 54 k-points, with a search for the band edges over many further k-points): 95 s on 16 vCPUs (Intel Xeon).", "r²SCAN+SOC ground state and band symmetries (16 atoms, 4×4×4 k-mesh): 7.8 min on 16 vCPUs (Intel Xeon).", "r²SCAN+SOC single point with independent-particle optics (16 atoms, 108 k-points, 864-point k-mesh for the optics, 426 bands): 24 min on 16 vCPUs (Intel Xeon).", "r²SCAN single point with independent-particle optics (16 atoms, 108 k-points, 864-point k-mesh for the optics, 213 bands): 6.1 min on 16 vCPUs (Intel Xeon).", "r²SCAN single point with independent-particle optics (16 atoms, 72 k-points, 36-point k-mesh for the optics, 213 bands, k·p interpolation between the k-points): 3.5 min on 4 vCPUs (Intel Xeon).", "Together these used 13 vCPU-hours."]}}